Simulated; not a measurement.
{"formula": "CaCrH5", "space_group": "Pnma", "property": "refractive index and optical absorption", "method": {"name": "r²SCAN by independent particles, moved to HSE06's gap, without excitons, local fields, phonons or spin–orbit coupling", "program": "dft", "known_error": "We have no test on magnets, and in our tests on 54 other crystals with direct gaps over 1.2 eV, it missed the refractive index measured below the gap by 3% on average."}, "notes": ["HSE06 can open a false gap in a magnetic chalcogenide, pnictide or intermetallic compound of V, Cr, Fe, Co or Ni that is really a metal, or make a real gap far too wide: in one of our tests three times the measured one.", "The onsets share the error of HSE06's gap. In our tests on 44 magnetic insulators of 3d metals, HSE06 missed the measured gap, mostly an edge of absorption, by 0.7 eV on average, and was usually too wide.", "The remaining notes are on the crystal's structure and ground state.", "r²SCAN can choose the wrong magnetic order, or give one to a crystal that really has none."], "caution": "Some of these results are doubtful; see the notes after them.", "values": {"refractive_index_at_long_wavelengths": 2.39, "electronic_permittivity": 5.69, "refractive_index_at_589_nm": 2.75, "refractive_index_at_589_nm_by_polarisation": {"along a": 2.6, "along b": 2.84, "along c": 2.79}, "birefringence_at_long_wavelengths": 0.028, "birefringence_at_589_nm": 0.248, "abbe_number": null, "onset_of_direct_absorption_at_1_per_μm_eV": 1.69, "onset_above_band_gap_eV": 0.63, "onset_of_direct_absorption_at_10_per_μm_eV": 2.29, "direct_absorption_at_589_nm_per_μm": 2.0, "efficiency_of_an_ideal_solar_cell_0.5_μm_thick_by_direct_absorption_percent": 23.0}, "structure": {"cell": {"a": 4.446, "b": 4.719, "c": 11.822}, "sites": [["Ca", "4c", 0.2366, 0.25, 0.0985], ["Cr", "4c", 0.221, 0.25, 0.8281], ["H", "4c", 0.4118, 0.25, 0.5924], ["H", "8d", 0.0004, 0.5201, 0.2523], ["H", "8d", 0.1928, 0.4988, 0.4258]], "relaxed_in": "r²SCAN", "starting_structure": "a guess, made by putting other elements into another crystal's structure, and relaxing or resizing it with learned potentials"}, "ground_state": {"method": "r²SCAN", "program": "dft", "energy_above_hull_meV_per_atom": 0, "magnetic_order": "antiferromagnetic"}, "notes_on_the_results": {"notes": ["Every transition is moved up by 0.81 eV, which makes the least direct gap 1.07 eV, as in HSE06. That is also its band gap.", "The transition across r²SCAN's least direct gap is forbidden or nearly so: its Kane energy 2|p|²/m is under 0.01 eV. The first transition at that point whose mean Kane energy is 1 eV or more lies 2.14 eV higher.", "Direct absorption that is under 1 per μm, but can still matter in a thick piece, begins at the least direct gap of 1.07 eV.", "Some polarisation reaches 1 per μm at 1.13 eV, and at 2.26 eV all of them do, a spread of 1.13 eV. By axis, it is first reached at 1.15 eV along a, 1.16 eV along b and 1.70 eV along c. In between, the strongest absorption falls back to 1.3 per μm, at 1.26 eV.", "Up to 8 eV, the mean ε₂, smoothed by 0.1 eV, has peaks of 3.7 at 2.5 eV, 3.4 at 3.5 eV and 6.1 at 6.4 eV.", "Light of 589 nm lies above the direct gap, so the index there is the real part of a complex one, which we haven't tested and which can change fast with the wavelength. The mean index doesn't rise from 656 nm to 486, where it is 2.63 and 2.54, so it has no Abbe number.", "Sunlight (AM1.5G) offers 45.0 mA/cm² above the band gap of 1.07 eV, of which a film 500 nm thick on a mirror, with no reflection at its front, absorbs 32.6. With only the radiative loss of a perfect absorber with that gap, a film's efficiency would be 23.0%. That is as uncertain as the absorption near the edge.", "The shift exceeds the gap that it corrects, so the strength of the absorption near the edge is uncertain. Where that absorption is strong, the index is uncertain too, even at long wavelengths. In a magnet one shift for all transitions is crude, and those within an ion's own shell, which colour many such crystals, are missing. Its magnetic order, with its orbitals, has less symmetry than the given structure, and so adds to any difference between polarisations. Domains, or warmth, would average that part out.", "The order of its spins splits polarisations that the given structure makes alike, so the spread of the onsets is unsure, and the birefringence may owe something to that order.", "The remaining notes are on the crystal's structure and ground state.", "Calculated moments can open a gap as narrow as this crystal's in one that is really a metal, as r²SCAN's do in TaSe₂, though a real gap may also be wider."]}, "run_times": {"this_property": ["HSE06 single point with band energies (56 atoms, 20 k-points, bands at 4 k-points, spin-polarised): 58 s on 16 vCPUs (AMD EPYC).", "r²SCAN single point with independent-particle optics (56 atoms, 192 k-points, 96-point k-mesh for the optics, 323 bands, k·p interpolation between the k-points, spin-polarised): 3.1 min on 16 vCPUs (AMD EPYC).", "r²SCAN single point with independent-particle optics (56 atoms, 192 k-points, 1 k-point for the optics, 142 empty bands, spin-polarised): 2.3 min on 16 vCPUs (Intel Xeon).", "Together these used 1.7 vCPU-hours."]}}